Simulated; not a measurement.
{"formula": "Tb3FeGaS7", "space_group": "P6_3", "property": "Bader charges", "method": {"name": "r²SCAN, with Bader's analysis of the density", "program": "our DFT code", "known_error": "In our tests on ten compounds of lanthanides with 4f in the core, our DFT code's charge on the lanthanide was 0.03 to 0.08 e higher than VASP's, and no other element's differed by more."}, "notes": ["Sites are numbered by element in the order of the structure's list, and are given only where an element's atoms differ by 0.05 e or more.", "A Bader charge is not an oxidation state: in a salt it's usually smaller, and in an alloy it also counts how the atoms share the space.", "Our own script averages the atoms' charges, and gives any maximum of the density on a bond between two like atoms of a non-metal or metalloid to those atoms.", "The remaining notes are on the crystal's structure and ground state.", "Tb is calculated as trivalent, with its 4f electrons held in the core, so their moment and levels are left out. Its PAW file is pslibrary's, regenerated with an added f projector that was set by agreement with VASP.", "r²SCAN can choose the wrong magnetic order, or give one to a crystal that really has none."], "caution": "The crystal's structure or ground state is in some doubt; see the notes after the results.", "values": {"mean_charges_e": {"Tb": 1.98, "Fe": 1.07, "Ga": 1.32, "S": -1.19}, "charges_of_unlike_sites_e": {"S1": -1.16, "S2": -1.15, "S3": -1.24}, "mean_basin_volumes_Å3": {"Tb": 16.0, "Fe": 10.6, "Ga": 11.4, "S": 25.3}}, "structure": {"cell": {"a": 9.642, "c": 6.147}, "sites": [["Tb", "6c", 0.1547, 0.3772, 0], ["Fe", "2a", 0, 0, 0.3263], ["Ga", "2b", "1/3", "2/3", 0.4248], ["S", "2b", "1/3", "2/3", 0.7899], ["S", "6c", 0.0891, 0.5685, 0.2682], ["S", "6c", 0.1022, 0.2375, 0.5858]], "relaxed_in": "r²SCAN", "starting_structure": "a measured one from the Crystallography Open Database"}, "ground_state": {"method": "r²SCAN", "program": "our DFT code", "energy_above_hull_meV_per_atom": 12, "magnetic_order_without_4f_moments": "antiferromagnetic", "kind_of_order_is_decided_in_this_method": false}, "notes_on_the_results": {"notes": ["The remaining notes are on the crystal's structure and ground state.", "The magnetic order is undecided, since the states that were compared may fill their orbitals differently.", "A distortion to a lower symmetry strains the crystal by up to 0.5% and shifts atoms by up to 0.04 Å, which is averaged out in the structure that is given.", "Without a U, the gap in r²SCAN of a compound with moments on an open d shell can be several times too narrow."]}, "run_times": {"this_property": ["Our DFT code, r²SCAN single point with Bader charges (48 atoms, 40 k-points, spin-polarised): 5.7 min on 16 vCPUs (AMD EPYC)."]}}